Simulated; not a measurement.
{"formula": "SrSnO3", "space_group": "Imma", "property": "spin–orbit splittings at the band edges", "method": {"name": "r²SCAN with spin–orbit coupling", "program": "dft", "known_error": "In our tests on 11 semiconductors with no atom heavier than tellurium, r²SCAN's split-off energies were typically 5% under the measured ones (in Carrier and Wei, arXiv:cond-mat/0403409), while its gaps are usually too narrow, and its spin splittings have had only one test against measurement (Sakano et al., arXiv:1205.3005)."}, "notes": ["The bands, and so the gap, were made self-consistent with spin–orbit coupling, with no atom moved.", "The crystal has an inversion, which with time reversal keeps every level twofold, so no band's spins are split.", "Coordinates of k are in the reciprocal axes of the conventional cell.", "The remaining notes are on the crystal's structure and ground state.", "The gap in r²SCAN is typically 20 to 30% too narrow, by our tests."], "structure": {"cell": {"a": 5.717, "b": 8.05, "c": 5.763}, "sites": [["Sr", "4e", 0, 0.25, 0.4927], ["Sn", "4a", 0, 0, 0], ["O", "4e", 0, 0.25, 0.9267], ["O", "8g", 0.25, 0.0402, 0.25]], "relaxed_in": "r²SCAN", "starting_structure": "a calculated one from the Materials Project"}, "values": {"r²SCAN_gap_without_the_coupling_eV": 2.56, "r²SCAN_gap_with_the_coupling_eV": 2.56, "valence_top_at": "zone-boundary point k = (0.5, 0, 0.5)", "conduction_bottom_at": "Γ", "valence_spin_splitting_meV": 0, "valence_spin_splitting_coefficient_α_eV_Å": 0, "conduction_spin_splitting_meV": 0, "conduction_spin_splitting_coefficient_α_eV_Å": 0}, "measured": ["Measured on SrSnO3 (Pnma): band gap 4.0 eV (approximate value).", "Measured on SrSnO3 (orthorhombic perovskite, Pnma): band gap 4.27 eV (indirect).", "Measured on SrSnO3 (perovskite, Pnma): optical gap 4.06 eV."], "ground_state": {"method": "r²SCAN", "program": "dft", "energy_above_hull_meV_per_atom": 0, "magnetic_order": "none"}, "notes_on_the_results": {"notes": ["Without the coupling, neither edge is a threefold level that lies clear of the other bands, so no split-off energy is given."]}, "run_times": {"this_property": ["r²SCAN+SOC single point with band energies (10 atoms, 4×4×4 k-mesh, with a search for the band edges): 52 s on 16 vCPUs (AMD EPYC)."]}}